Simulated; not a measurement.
{"formula": "CoRu", "space_group": "Pmma", "property": "Mössbauer parameters", "of": {"nucleus": "99Ru"}, "method": {"name": "r²SCAN", "program": "dft", "known_error": "In our tests its isomer shifts missed 11 measured ones by 0.06 mm/s on average, of a range of 1.9."}, "notes": ["The parameters are for atoms at rest. Velocities are for the γ ray of 89.4 keV. The coupling is eQVzz, for the excited level's tabulated quadrupole moment Q of +231 mb (Stone, IAEA, INDC(NDS)-0833, 2021).", "The hyperfine field rests on the calculated magnetic order, leaves out its orbital and dipolar parts, which can be as large, and isn't given as a value. In our tests on two oxides, with parallel spins, it was 0.9 and 2.9 times the measured one.", "The isomer shift is against Ru metal, from the density at the nucleus by a straight line that is fitted to the measured shifts of 11 sites. Four of those are complex ions, which we calculated in salts of our own choice. We haven't compared this nucleus's calculated couplings with measured ones.", "The gradients are those of the magnetic state, whose order, uneven filling of the orbitals or slight distortion can give a site a gradient or an asymmetry that the structure's symmetry forbids.", "The remaining notes are on the crystal's structure and ground state.", "r²SCAN puts the magnetic metals Cr, Fe and Co too low in energy beside many of their compounds, so one that has been made can seem unstable, most of all where that element is among its competing phases.", "r²SCAN can give a metal moments that are too large, or that the real one lacks, and can choose the wrong order."], "values": {"sites": {"Ru": {"isomer_shift_mm_per_s": 0.02, "quadrupole_coupling_mm_per_s": -0.12, "Vzz_1e21_V_per_m2": -1.56, "asymmetry": 0.4, "Vzz_axis": "along b (towards a neighbouring Ru)", "contact_hyperfine_field_T": null}}}, "structure": {"cell": {"a": 4.134, "b": 2.654, "c": 4.422}, "sites": [["Co", "2e", 0.25, 0, 0.1644], ["Ru", "2f", 0.25, 0.5, 0.6747]], "relaxed_in": "r²SCAN", "starting_structure": "an ordered model of a disordered alloy, made by putting other elements into a structure from the Materials Project or the Crystallography Open Database and relaxing it with the learned potential PET-OMat"}, "ground_state": {"method": "r²SCAN", "program": "dft", "energy_above_hull_meV_per_atom": 183, "magnetic_order": "antiferromagnetic"}, "notes_on_the_results": {"notes": ["At Ru the calculation gives a contact hyperfine field of size 16.5 T.", "By Löwdin's projections, Ru's d orbitals hold 7.34 electrons, and dxy + dx²−y² − (dxz + dyz)/2 − dz² is −0.02, with z along the axis of Vzz. These counts move charge from anions to cations, so they compare only between sites with like neighbours, and to about 0.03 electron. A positive imbalance makes Vzz more positive, but uneven p orbitals, which aren't counted, often outweigh it."]}, "run_times": {"this_property": ["r²SCAN single point with electric field gradients, 2 runs (8 atoms, spin-polarised): 35 s (1,870 k-points) and 43 s (4,116 k-points) on 16 vCPUs (AMD EPYC).", "r²SCAN single point (8 atoms, 2,080 k-points, spin-polarised): 37 s on 16 vCPUs (AMD EPYC).", "Together these used 31 vCPU-minutes."]}}